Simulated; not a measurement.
{"formula": "Bi12GeO20", "space_group": "I23", "property": "the elastic constants, and the bulk, shear and Young's moduli, in a hybrid", "method": {"name": "small strains in a hybrid, starting from the crystal as relaxed in r²SCAN0", "program": "dft", "run_in": "r²SCAN0", "as_run": ["The DFT code strained the relaxed crystal in r²SCAN0. Its stresses are corrected for a coarse k-mesh by runs of r²SCAN."], "in_general": "The crystal is strained slightly along each independent direction, in the hybrid that relaxed it and its own magnetic order. Each cell's atoms are relaxed on a coarse k-mesh, and r²SCAN's change of stress on a fine one corrects for that, except in a magnetic or correlated insulator, or where a strain nearly closes r²SCAN's gap. The moduli are Hill's means at 0 K. The DFT code relaxes the crystal and each strained cell's atoms, and gives the stresses. Our own scripts combine them and fit the constants."}, "notes": ["The DFT code strained the relaxed crystal in r²SCAN0. Its stresses are corrected for a coarse k-mesh by runs of r²SCAN."], "structure": {"cell": {"a": 10.138}, "sites": [["Bi", "24f", 0.0174, 0.176, 0.6815], ["Ge", "2a", 0, 0, 0], ["O", "8c", 0.1, 0.1, 0.1], ["O", "8c", 0.3064, 0.3064, 0.3064], ["O", "24f", 0.0145, 0.365, 0.254]], "relaxed_in": "r²SCAN0", "starting_structure": "a measured one from the Crystallography Open Database"}, "values": {"bulk_modulus_in_GPa": 66, "shear_modulus_in_GPa": 33, "Young's_modulus_in_GPa": 85}, "notes_on_the_results": {"notes": ["Elastic constants in GPa (atoms relaxed under strains of about 1%): C₁₁ = 137, C₁₂ = 30.6, C₄₄ = 23.7.", "A polycrystal, by Hill's mean: bulk modulus 66.0 GPa, shear modulus 32.9 GPa, Young's modulus 84.7 GPa, Poisson's ratio 0.29.", "Held at the hybrid's lattice and not its own, and with its atoms relaxed, r²SCAN gives a bulk modulus of 67.8 GPa and a shear modulus of 35.6 GPa."]}, "run_times": {"this_calculation": ["r²SCAN relaxation in a fixed cell for the elastic constants, 3 runs (33 atoms, 32 k-points): from 54 s (8 steps) to 2.0 min (9 steps) on 16 vCPUs (AMD EPYC), summing to 4.4 min.", "r²SCAN0 relaxation in a fixed cell for the elastic constants, 2 runs (33 atoms, 2×2×2 k-mesh, 9 steps): 9.2 to 12 min each on 16 vCPUs (AMD EPYC).", "r²SCAN single point for the elastic constants, 2 runs (33 atoms, 2×2×2 k-mesh): 14 to 27 s each on 4 vCPUs (AMD EPYC).", "r²SCAN single point for the elastic constants, 2 runs (33 atoms, 32 k-points): 10 to 13 s each on 16 vCPUs (AMD EPYC).", "Together these used 7.1 vCPU-hours."]}}